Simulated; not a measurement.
{"formula": "Ca2Ru3Ir2B4", "space_group": "Fmmm", "property": "plasma frequency and Fermi velocity", "method": {"name": "r²SCAN", "program": "The DFT code and BoltzTraP2 26.3.1", "known_error": "In our tests on 28 metals, its plasma frequencies missed the measured ones by 13% in the median and were mostly too high, most of all in the magnets Fe and FeSn, at 1.7 and 2.6 times the measured."}, "notes": ["BoltzTraP2 interpolated the bands from 4521 irreducible k-points. The sums over the Fermi surface are at 300 K, without spin–orbit coupling. The plasma frequency is Drude's, unscreened. All electrons are taken to have one mean free path λ, which isn't calculated. Correlations that make electrons heavier are left out."], "structure": {"cell": {"a": 5.542, "b": 9.741, "c": 11.256}, "sites": [["Ca", "8i", 0, 0, 0.3579], ["Ru", "4a", 0, 0, 0], ["Ru", "8f", 0.25, 0.25, 0.25], ["Ir", "8e", 0.25, 0.25, 0], ["B", "16m", 0, 0.1653, 0.132]], "relaxed_in": "r²SCAN", "starting_structure": "a calculated one, made by putting other elements into a structure from the Materials Project or the Crystallography Open Database and relaxing it with the learned potential PET-OMat"}, "values": {"plasma_frequency_eV": 3.25, "rms_fermi_velocity_1e5_m_per_s": 3.11, "resistivity_times_mean_free_path_1e-16_ohm_m2": 16.7, "lowest_plasma_frequency_eV": 2.92, "highest_plasma_frequency_eV": 3.71, "resistivity_times_mean_free_path_along_best_axis_1e-16_ohm_m2": 14.5, "resistivity_times_mean_free_path_along_worst_axis_1e-16_ohm_m2": 18.2}, "ground_state": {"method": "r²SCAN", "program": "dft", "energy_above_hull_meV_per_atom": 66, "magnetic_order": "none"}, "notes_on_the_results": {"notes": ["The plasma frequency is 3.71 eV along c, 3.06 along a and 2.92 along b, with a root mean square of 3.25. On their own k-mesh, these sums have 0.58 states per eV and atom at the Fermi level.", "The resistivity times λ is 14.5 × 10⁻¹⁶ Ω m² along c, 17.9 along a and 18.2 along b, with a harmonic mean of 16.7."]}, "run_times": {"this_property": ["r²SCAN single point with band energies, 12 runs (11 atoms, 7×7×7 k-mesh): from 9 s (bands at 320 k-points) to 36 s (bands at 1,507 k-points) on 16 vCPUs, summing to 4.0 min.", "BoltzTraP2, band interpolation and Boltzmann transport, 4 runs (11 atoms, 7 bands): from 4 s (99 irreducible k-points) to 13 s (1,555 irreducible k-points) on 4 vCPUs (Intel Xeon), summing to 27 s.", "BoltzTraP2, band interpolation and Boltzmann transport (11 atoms, 7 bands, 4,521 irreducible k-points): 63 s on 32 vCPUs (AMD EPYC).", "Together these used 99 vCPU-minutes."]}}